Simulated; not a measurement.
{"material": "monolayer SnSe₂ on Pt₃Sn(111)", "family": "contacts to monolayer semiconductors", "design": {"channel": "SnSe2", "contact": "Pt3Sn", "face": null}, "system": "monolayer SnSe₂ on Pt₃Sn(111)", "channel": "SnSe₂", "contact": "Pt₃Sn", "contact_structure": "L1₂", "contact_face": "(111)", "method": "One unstrained sheet on a slab of the contact, relaxed in r²SCAN+rVV10 by our DFT code, with 0.1 eV of Gaussian smearing, from a structure that the learned potential PET-MAD had chosen and relaxed. The free sheet's HSE06 band edges, with spin–orbit shifts from r²SCAN in VASP, are placed by the electrostatic potential at the sheet's innermost atoms. The values are the cells' weighted mean.", "check_against_measurements": {"summary": "Against published spectra of 18 monolayers on clean conductors (such as those of Bruix et al.), hole barriers were 0.20 eV off (root mean square, and 0.64 at worst), and the change from one channel to another 0.13 eV off, while three monolayer transistors' electron barriers (Xing et al. and Liu et al.) were 0.16 to 0.63 eV under the calculated ones. The change from one contact to another is much less sure: in those spectra it was 0.23 eV off, no better than predicting no change (0.20), and in devices, mostly of thicker flakes that were calculated as one sheet, it was 0.34 eV off against 0.42, a gain that rests on one laboratory's series, with only 5 of 14 large calculated changes measured at half their size or more. One more measured contact gave no result, as its relaxation didn't settle. A later comparison, with one spectrum each of MoSSe, WSSe, PtTe₂, phosphorene, arsenene and PbI₂ (such as that of Sakano et al.), was worse: their hole barriers were 0.38 eV off (0.73 for phosphorene), and a change of channel 0.41 eV, against 0.73 for predicting none. Beyond those, only the dichalcogenides of Mo and W, PtSe₂, InSe and GaSe were compared. The other properties, the metallic compounds and most of the other contacts weren't.", "properties": {"electron barrier": {"bar": "missed, with an error of 0.23 eV in a change of contact in spectra, against 0.20 for predicting no change, though it met the bar in devices and, over all the spectra, for a change of channel", "least_change_taken_as_resolved": "0.45 eV"}, "hole barrier": {"bar": "missed, with an error of 0.23 eV in a change of contact in spectra, against 0.20 for predicting no change, though it met the bar in devices and, over all the spectra, for a change of channel", "least_change_taken_as_resolved": "0.45 eV"}}, "failed": {"a barrier's change between two contacts, against spectra": "an error in a change of 0.23 eV, against a bar of 0.40 and 0.20 for predicting no change, though it beat that against devices"}}, "limits": "This is an ideal, clean and static contact to an undoped sheet, unlike a metal that is evaporated straight onto one. The free sheet's edges are moved rigidly, which leaves out the contact's screening of the gap and the mixing of their states. Barriers read from transistors can be far lower. Only pure Fe, Co and Ni have spin, and no charge density wave is looked for, though a contact's free top layer can relax into one. The sheet can shift one thin slab's work function by up to about 0.3 eV.", "caution": "Some of these results are doubtful; see the notes after them.", "definitions": "The electron barrier is the sheet's conduction edge less the Fermi level, and the hole barrier the Fermi level less its valence edge. The spacing is between the two facing planes of atoms. The work of separation parts the two without letting either relax.", "free_sheet": {"structure": "1T", "lattice_A": [3.816, 3.816], "ionisation_energy_eV": 6.482, "electron_affinity_eV": 5.047}, "values": {"electron_barrier_eV": 0.021, "hole_barrier_eV": 1.414, "work_function_of_slab_underside_eV": 5.282, "vacuum_level_change_on_adding_sheet_eV": -0.251, "rigid_work_of_separation_J_per_m2": 1.464, "spacing_between_outer_planes_A": 2.392}, "cells": [{"contact_thickness": "4 planes", "contact_strains": [0.0095, 0.0095], "area_A2": 113.51, "weight": 0.5, "values": {"electron_barrier_eV": 0.031, "hole_barrier_eV": 1.404, "work_function_of_slab_underside_eV": 5.289, "vacuum_level_change_on_adding_sheet_eV": -0.25, "rigid_work_of_separation_J_per_m2": 1.478, "spacing_between_outer_planes_A": 2.393}, "largest_force_eV_per_A": 0.04, "structure_from_learned_potential": {"cell_A": [[11.449, 0.0, 0.0], [-5.724, 9.915, 0.0], [0.0, 0.0, 26.893]], "symbols": ["Sn", "Se", "Se", "Sn", "Se", "Se", "Sn", "Se", "Se", "Sn", "Se", "Se", "Sn", "Se", "Se", "Sn", "Se", "Se", "Sn", "Se", "Se", "Sn", "Se", "Se", "Sn", "Se", "Se", "Pt", "Pt", "Pt", "Pt", "Pt", "Pt", "Pt", "Pt", "Pt", "Pt", "Pt", "Pt", "Sn", "Sn", "Sn", "Sn", "Pt", "Pt", "Pt", "Pt", "Pt", "Pt", "Pt", "Pt", "Pt", "Pt", "Pt", "Pt", "Sn", "Sn", "Sn", "Sn", "Pt", "Pt", "Pt", "Pt", "Pt", "Pt", "Pt", "Pt", "Pt", "Pt", "Pt", "Pt", "Sn", "Sn", "Sn", "Sn", "Pt", "Pt", "Pt", "Pt", "Pt", "Pt", "Pt", "Pt", "Pt", "Pt", "Pt", "Pt", "Sn", "Sn", "Sn", "Sn"], "positions_A": [[0.008, 0.584, 18.081], [0.007, 2.648, 19.889], [1.864, 1.84, 16.511], [-1.901, 3.84, 18.432], [-1.993, 6.098, 19.886], [0.004, 4.948, 16.905], [-3.776, 7.128, 18.077], [-3.819, 9.345, 19.605], [-1.747, 8.091, 16.493], [3.874, 0.56, 18.12], [3.858, 2.711, 19.817], [5.726, 1.643, 16.163], [1.916, 3.85, 18.434], [1.995, 6.1, 19.893], [3.605, 4.897, 16.49], [0.001, 7.149, 18.435], [0.014, 9.406, 19.809], [1.77, 8.11, 16.517], [7.599, 0.578, 18.119], [7.59, 2.728, 19.815], [9.61, 1.858, 16.487], [5.718, 3.789, 18.126], [5.727, 6.064, 19.608], [7.827, 4.89, 16.514], [3.78, 7.127, 18.088], [3.836, 9.353, 19.607], [5.732, 8.255, 16.13], [5.648, 0.01, 14.053], [2.776, 4.977, 14.101], [-0.125, -0.008, 14.046], [-2.949, 4.998, 14.11], [-1.407, 7.345, 14.1], [1.439, 2.378, 14.108], [4.359, 7.326, 14.046], [7.187, 2.404, 14.047], [1.514, 7.488, 14.109], [4.345, 2.541, 14.048], [7.215, 7.543, 14.049], [10.085, 2.544, 14.098], [2.871, 0.01, 13.942], [0.002, 4.957, 14.045], [8.574, -0.002, 13.942], [5.734, 4.945, 13.942], [2.862, 8.262, 11.726], [5.724, 3.305, 11.726], [-2.862, 8.262, 11.726], [0.0, 3.305, 11.726], [1.431, 5.784, 11.726], [4.293, 0.826, 11.726], [7.155, 5.784, 11.726], [10.018, 0.826, 11.726], [4.293, 5.784, 11.726], [7.155, 0.826, 11.726], [-1.431, 5.784, 11.726], [1.431, 0.826, 11.726], [0.0, 8.262, 11.827], [2.862, 3.305, 11.827], [5.724, 8.262, 11.827], [8.586, 3.305, 11.827], [5.724, 6.61, 9.469], [8.586, 1.652, 9.469], [0.0, 6.61, 9.469], [2.862, 1.652, 9.469], [4.293, 4.131, 9.469], [1.431, 9.088, 9.469], [-1.431, 4.131, 9.469], [-4.293, 9.088, 9.469], [7.155, 4.131, 9.469], [4.293, 9.088, 9.469], [1.431, 4.131, 9.469], [-1.431, 9.088, 9.469], [2.862, 6.61, 9.408], [5.724, 1.652, 9.408], [-2.862, 6.61, 9.408], [0.0, 1.652, 9.408], [-2.862, 4.957, 7.213], [0.0, 0.0, 7.213], [2.862, 4.957, 7.213], [5.724, 0.0, 7.213], [7.155, 2.479, 7.213], [4.293, 7.436, 7.213], [1.431, 2.479, 7.213], [-1.431, 7.436, 7.213], [-1.431, 2.479, 7.213], [-4.293, 7.436, 7.213], [4.293, 2.479, 7.213], [1.431, 7.436, 7.213], [5.724, 4.957, 7.0], [8.586, 0.0, 7.0], [0.0, 4.957, 7.0], [2.862, 0.0, 7.0]]}, "structure_after_dft": {"cell_A": [[11.449, 0.0, 0.0], [-5.724, 9.915, 0.0], [0.0, 0.0, 26.893]], "symbols": ["Sn", "Se", "Se", "Sn", "Se", "Se", "Sn", "Se", "Se", "Sn", "Se", "Se", "Sn", "Se", "Se", "Sn", "Se", "Se", "Sn", "Se", "Se", "Sn", "Se", "Se", "Sn", "Se", "Se", "Pt", "Pt", "Pt", "Pt", "Pt", "Pt", "Pt", "Pt", "Pt", "Pt", "Pt", "Pt", "Sn", "Sn", "Sn", "Sn", "Pt", "Pt", "Pt", "Pt", "Pt", "Pt", "Pt", "Pt", "Pt", "Pt", "Pt", "Pt", "Sn", "Sn", "Sn", "Sn", "Pt", "Pt", "Pt", "Pt", "Pt", "Pt", "Pt", "Pt", "Pt", "Pt", "Pt", "Pt", "Sn", "Sn", "Sn", "Sn", "Pt", "Pt", "Pt", "Pt", "Pt", "Pt", "Pt", "Pt", "Pt", "Pt", "Pt", "Pt", "Sn", "Sn", "Sn", "Sn"], "positions_A": [[0.004, 0.577, 18.044], [0.004, 2.676, 19.818], [1.87, 1.832, 16.475], [-1.914, 3.843, 18.348], [-1.971, 6.09, 19.817], [0.002, 4.953, 16.85], [-3.789, 7.139, 18.043], [-3.794, 9.369, 19.589], [-1.77, 8.125, 16.47], [3.881, 0.579, 18.118], [3.843, 2.732, 19.794], [5.727, 1.649, 16.167], [1.922, 3.847, 18.348], [1.973, 6.092, 19.818], [3.635, 4.901, 16.47], [-0.0, 7.167, 18.348], [0.004, 9.389, 19.792], [1.772, 8.131, 16.478], [7.575, 0.584, 18.119], [7.608, 2.736, 19.793], [9.59, 1.832, 16.47], [5.724, 3.78, 18.12], [5.726, 6.033, 19.59], [7.814, 4.895, 16.477], [3.79, 7.141, 18.046], [3.8, 9.371, 19.59], [5.726, 8.259, 16.147], [5.694, 0.01, 14.07], [2.83, 4.998, 14.088], [-0.018, -0.003, 14.057], [-2.871, 4.992, 14.088], [-1.45, 7.387, 14.087], [1.404, 2.454, 14.087], [4.305, 7.422, 14.058], [7.16, 2.447, 14.069], [1.466, 7.425, 14.088], [4.316, 2.497, 14.069], [7.162, 7.453, 14.058], [10.068, 2.486, 14.087], [2.856, -0.002, 13.954], [0.0, 4.957, 14.065], [8.59, -0.005, 13.954], [5.725, 4.963, 13.954], [2.862, 8.262, 11.75], [5.724, 3.305, 11.75], [-2.862, 8.262, 11.75], [0.0, 3.305, 11.75], [1.431, 5.784, 11.75], [4.293, 0.826, 11.75], [7.155, 5.784, 11.75], [10.018, 0.826, 11.75], [4.293, 5.784, 11.75], [7.155, 0.826, 11.75], [-1.431, 5.784, 11.75], [1.431, 0.826, 11.75], [0.0, 8.262, 11.81], [2.862, 3.305, 11.81], [5.724, 8.262, 11.81], [8.586, 3.305, 11.81], [5.724, 6.61, 9.502], [8.586, 1.652, 9.502], [0.0, 6.61, 9.502], [2.862, 1.652, 9.502], [4.293, 4.131, 9.502], [1.431, 9.088, 9.502], [-1.431, 4.131, 9.502], [-4.293, 9.088, 9.502], [7.155, 4.131, 9.502], [4.293, 9.088, 9.502], [1.431, 4.131, 9.502], [-1.431, 9.088, 9.502], [2.862, 6.61, 9.397], [5.724, 1.652, 9.397], [-2.862, 6.61, 9.397], [0.0, 1.652, 9.397], [-2.862, 4.957, 7.225], [0.0, 0.0, 7.225], [2.862, 4.957, 7.225], [5.724, 0.0, 7.225], [7.155, 2.479, 7.225], [4.293, 7.436, 7.225], [1.431, 2.479, 7.225], [-1.431, 7.436, 7.225], [-1.431, 2.479, 7.225], [-4.293, 7.436, 7.225], [4.293, 2.479, 7.225], [1.431, 7.436, 7.225], [5.724, 4.957, 7.027], [8.586, 0.0, 7.027], [0.0, 4.957, 7.027], [2.862, 0.0, 7.027]]}}, {"contact_thickness": "5 planes", "contact_strains": [0.0095, 0.0095], "area_A2": 113.51, "weight": 0.5, "values": {"electron_barrier_eV": 0.012, "hole_barrier_eV": 1.423, "work_function_of_slab_underside_eV": 5.276, "vacuum_level_change_on_adding_sheet_eV": -0.251, "rigid_work_of_separation_J_per_m2": 1.449, "spacing_between_outer_planes_A": 2.39}, "largest_force_eV_per_A": 0.022, "structure_from_learned_potential": {"cell_A": [[11.449, 0.0, 0.0], [-5.724, 9.915, 0.0], [0.0, 0.0, 29.204]], "symbols": ["Sn", "Se", "Se", "Sn", "Se", "Se", "Sn", "Se", "Se", "Sn", "Se", "Se", "Sn", "Se", "Se", "Sn", "Se", "Se", "Sn", "Se", "Se", "Sn", "Se", "Se", "Sn", "Se", "Se", "Pt", "Pt", "Pt", "Pt", "Pt", "Pt", "Pt", "Pt", "Pt", "Pt", "Pt", "Pt", "Sn", "Sn", "Sn", "Sn", "Pt", "Pt", "Pt", "Pt", "Pt", "Pt", "Pt", "Pt", "Pt", "Pt", "Pt", "Pt", "Sn", "Sn", "Sn", "Sn", "Pt", "Pt", "Pt", "Pt", "Pt", "Pt", "Pt", "Pt", "Pt", "Pt", "Pt", "Pt", "Sn", "Sn", "Sn", "Sn", "Pt", "Pt", "Pt", "Pt", "Pt", "Pt", "Pt", "Pt", "Pt", "Pt", "Pt", "Pt", "Sn", "Sn", "Sn", "Sn", "Pt", "Pt", "Pt", "Pt", "Pt", "Pt", "Pt", "Pt", "Pt", "Pt", "Pt", "Pt", "Sn", "Sn", "Sn", "Sn"], "positions_A": [[5.743, 3.784, 20.446], [5.74, 6.06, 21.924], [7.852, 4.885, 18.805], [3.791, 7.122, 20.395], [3.834, 9.341, 21.918], [5.736, 8.252, 18.447], [1.864, 10.468, 20.431], [1.879, 12.619, 22.132], [3.878, 11.746, 18.826], [9.548, 3.837, 20.747], [9.469, 6.091, 22.201], [11.456, 4.941, 19.219], [7.684, 7.119, 20.397], [7.631, 9.344, 21.921], [9.695, 8.108, 18.83], [5.736, 10.49, 20.396], [5.733, 12.554, 22.204], [7.58, 11.767, 18.802], [13.366, 3.836, 20.749], [13.455, 6.094, 22.202], [15.082, 4.888, 18.827], [11.465, 7.145, 20.746], [11.448, 9.4, 22.125], [13.215, 8.086, 18.804], [9.591, 10.488, 20.438], [9.595, 12.636, 22.137], [11.453, 11.554, 18.478], [5.795, 0.006, 16.365], [2.954, 4.996, 16.424], [0.121, -0.011, 16.36], [-2.774, 4.973, 16.415], [-1.511, 7.482, 16.424], [1.374, 2.539, 16.414], [4.241, 7.538, 16.358], [7.113, 2.532, 16.362], [1.408, 7.347, 16.414], [4.267, 2.41, 16.365], [7.092, 7.332, 16.364], [10.017, 2.38, 16.422], [2.876, -0.002, 16.262], [0.002, 4.955, 16.366], [8.578, 0.007, 16.261], [5.723, 4.944, 16.262], [2.862, 8.262, 14.041], [5.724, 3.305, 14.041], [-2.862, 8.262, 14.041], [0.0, 3.305, 14.041], [1.431, 5.784, 14.041], [4.293, 0.826, 14.041], [7.155, 5.784, 14.041], [10.018, 0.826, 14.041], [4.293, 5.784, 14.041], [7.155, 0.826, 14.041], [-1.431, 5.784, 14.041], [1.431, 0.826, 14.041], [0.0, 8.262, 14.124], [2.862, 3.305, 14.124], [5.724, 8.262, 14.124], [8.586, 3.305, 14.124], [5.724, 6.61, 11.766], [8.586, 1.652, 11.766], [0.0, 6.61, 11.766], [2.862, 1.652, 11.766], [4.293, 4.131, 11.766], [1.431, 9.088, 11.766], [-1.431, 4.131, 11.766], [-4.293, 9.088, 11.766], [7.155, 4.131, 11.766], [4.293, 9.088, 11.766], [1.431, 4.131, 11.766], [-1.431, 9.088, 11.766], [2.862, 6.61, 11.745], [5.724, 1.652, 11.745], [-2.862, 6.61, 11.745], [0.0, 1.652, 11.745], [-2.862, 4.957, 9.484], [0.0, 0.0, 9.484], [2.862, 4.957, 9.484], [5.724, 0.0, 9.484], [7.155, 2.479, 9.484], [4.293, 7.436, 9.484], [1.431, 2.479, 9.484], [-1.431, 7.436, 9.484], [-1.431, 2.479, 9.484], [-4.293, 7.436, 9.484], [4.293, 2.479, 9.484], [1.431, 7.436, 9.484], [5.724, 4.957, 9.464], [8.586, 0.0, 9.464], [0.0, 4.957, 9.464], [2.862, 0.0, 9.464], [0.0, 3.305, 7.238], [-2.862, 8.262, 7.238], [5.724, 3.305, 7.238], [2.862, 8.262, 7.238], [10.018, 0.826, 7.238], [7.155, 5.784, 7.238], [4.293, 0.826, 7.238], [1.431, 5.784, 7.238], [1.431, 0.826, 7.238], [-1.431, 5.784, 7.238], [7.155, 0.826, 7.238], [4.293, 5.784, 7.238], [8.586, 3.305, 7.0], [5.724, 8.262, 7.0], [2.862, 3.305, 7.0], [0.0, 8.262, 7.0]]}, "structure_after_dft": {"cell_A": [[11.449, 0.0, 0.0], [-5.724, 9.915, 0.0], [0.0, 0.0, 29.204]], "symbols": ["Sn", "Se", "Se", "Sn", "Se", "Se", "Sn", "Se", "Se", "Sn", "Se", "Se", "Sn", "Se", "Se", "Sn", "Se", "Se", "Sn", "Se", "Se", "Sn", "Se", "Se", "Sn", "Se", "Se", "Pt", "Pt", "Pt", "Pt", "Pt", "Pt", "Pt", "Pt", "Pt", "Pt", "Pt", "Pt", "Sn", "Sn", "Sn", "Sn", "Pt", "Pt", "Pt", "Pt", "Pt", "Pt", "Pt", "Pt", "Pt", "Pt", "Pt", "Pt", "Sn", "Sn", "Sn", "Sn", "Pt", "Pt", "Pt", "Pt", "Pt", "Pt", "Pt", "Pt", "Pt", "Pt", "Pt", "Pt", "Sn", "Sn", "Sn", "Sn", "Pt", "Pt", "Pt", "Pt", "Pt", "Pt", "Pt", "Pt", "Pt", "Pt", "Pt", "Pt", "Sn", "Sn", "Sn", "Sn", "Pt", "Pt", "Pt", "Pt", "Pt", "Pt", "Pt", "Pt", "Pt", "Pt", "Pt", "Pt", "Sn", "Sn", "Sn", "Sn"], "positions_A": [[5.731, 3.777, 20.44], [5.729, 6.041, 21.899], [7.812, 4.897, 18.772], [3.796, 7.137, 20.346], [3.811, 9.361, 21.897], [5.728, 8.257, 18.46], [1.85, 10.491, 20.436], [1.891, 12.644, 22.111], [3.86, 11.736, 18.782], [9.526, 3.841, 20.65], [9.484, 6.089, 22.114], [11.453, 4.949, 19.156], [7.662, 7.139, 20.344], [7.646, 9.362, 21.898], [9.68, 8.133, 18.784], [5.729, 10.488, 20.347], [5.727, 12.59, 22.115], [7.593, 11.737, 18.771], [13.377, 3.834, 20.65], [13.424, 6.084, 22.115], [15.098, 4.894, 18.782], [11.457, 7.172, 20.65], [11.449, 9.383, 22.11], [13.229, 8.128, 18.773], [9.605, 10.495, 20.438], [9.571, 12.65, 22.112], [11.451, 11.562, 18.482], [5.758, 0.007, 16.374], [2.881, 4.993, 16.388], [0.036, -0.001, 16.362], [-2.817, 4.995, 16.389], [-1.471, 7.433, 16.388], [1.378, 2.499, 16.389], [4.276, 7.469, 16.363], [7.133, 2.502, 16.374], [1.441, 7.377, 16.389], [4.284, 2.446, 16.374], [7.136, 7.406, 16.364], [10.042, 2.447, 16.387], [2.863, -0.002, 16.279], [0.0, 4.957, 16.396], [8.588, 0.002, 16.28], [5.723, 4.957, 16.279], [2.862, 8.262, 14.058], [5.724, 3.305, 14.058], [-2.862, 8.262, 14.058], [0.0, 3.305, 14.058], [1.431, 5.784, 14.058], [4.293, 0.826, 14.058], [7.155, 5.784, 14.058], [10.018, 0.826, 14.058], [4.293, 5.784, 14.058], [7.155, 0.826, 14.058], [-1.431, 5.784, 14.058], [1.431, 0.826, 14.058], [0.0, 8.262, 14.118], [2.862, 3.305, 14.118], [5.724, 8.262, 14.118], [8.586, 3.305, 14.118], [5.724, 6.61, 11.798], [8.586, 1.652, 11.798], [0.0, 6.61, 11.798], [2.862, 1.652, 11.798], [4.293, 4.131, 11.798], [1.431, 9.088, 11.798], [-1.431, 4.131, 11.798], [-4.293, 9.088, 11.798], [7.155, 4.131, 11.798], [4.293, 9.088, 11.798], [1.431, 4.131, 11.798], [-1.431, 9.088, 11.798], [2.862, 6.61, 11.75], [5.724, 1.652, 11.75], [-2.862, 6.61, 11.75], [0.0, 1.652, 11.75], [-2.862, 4.957, 9.52], [0.0, 0.0, 9.52], [2.862, 4.957, 9.52], [5.724, 0.0, 9.52], [7.155, 2.479, 9.52], [4.293, 7.436, 9.52], [1.431, 2.479, 9.52], [-1.431, 7.436, 9.52], [-1.431, 2.479, 9.52], [-4.293, 7.436, 9.52], [4.293, 2.479, 9.52], [1.431, 7.436, 9.52], [5.724, 4.957, 9.438], [8.586, 0.0, 9.438], [0.0, 4.957, 9.438], [2.862, 0.0, 9.438], [0.0, 3.305, 7.249], [-2.862, 8.262, 7.249], [5.724, 3.305, 7.249], [2.862, 8.262, 7.249], [10.018, 0.826, 7.249], [7.155, 5.784, 7.249], [4.293, 0.826, 7.249], [1.431, 5.784, 7.249], [1.431, 0.826, 7.249], [-1.431, 5.784, 7.249], [7.155, 0.826, 7.249], [4.293, 5.784, 7.249], [8.586, 3.305, 7.029], [5.724, 8.262, 7.029], [2.862, 3.305, 7.029], [0.0, 8.262, 7.029]]}}], "notes_on_the_results": {"notes": ["in the first cell, the atoms of the sheet's lowest plane lie from 2.09 to 2.80 Å over the contact's top plane, and the barriers are means over places that differ by up to 0.07 eV", "in the second cell, the atoms of the sheet's lowest plane lie from 2.10 to 2.79 Å over the contact's top plane, and the barriers are means over places that differ by up to 0.06 eV", "in the slab's own method the sheet's conduction edge lies at −0.17 eV from the Fermi level, so with 0.1 eV of smearing electrons enter that band and hold the Fermi level there; the electron barrier uses HSE06's edge with its spin–orbit shift, which lies at +0.19 eV from that one", "the sheet is chemically bound, by over 1 J/m², so mixed states may lie in its gap, and the barriers only say where the free sheet's edges would lie"]}, "run_times": ["starting structure from the learned potential PET-MAD, 2 runs (91 to 107 atoms): 67 to 70 s each on 16 vCPUs (AMD EPYC).", "r²SCAN+rVV10 relaxation in our DFT code (91 atoms): 1,560 s on 16 vCPUs (Intel Xeon).", "r²SCAN+rVV10 single point in our DFT code, 2 runs (91 to 107 atoms): 321 to 342 s each on 60 vCPUs (AMD EPYC, Intel Xeon).", "r²SCAN+rVV10 single points on the whole and its two parts in our DFT code (91 atoms): 922 s on 16 vCPUs (Intel Xeon).", "r²SCAN+rVV10 relaxation in our DFT code (107 atoms): 506 s on 60 vCPUs (AMD EPYC).", "r²SCAN+rVV10 single points on the whole and its two parts in our DFT code (107 atoms): 272 s on 60 vCPUs (AMD EPYC)."]}